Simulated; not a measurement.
{"case": "Mg in place of Ga at the interface of Pt(001) on GaN(0001)", "method": "The results below are calculated by density functional theory, and not measured. Each follows the name of its functional. The learned potential PET-MAD relaxed 102 starting structures. From its lowest and displacements of the best, r²SCAN in our DFT code (PAW, 500 eV, Gaussian smearing of 0.1 eV) relaxed 22 to 0.02 eV/Å on a shifted 4×2 k-mesh, and gave the listed sites' values on 7×4. The slab has a dipole correction. Its two ends are held, at the distance that PET-MAD's relaxation or else the clean cell gave, unless r²SCAN's stress across it was over 0.3 GPa and so reset that. HSE06, also in our DFT code, ran on the whole cell at r²SCAN's structures. Its value is its difference from r²SCAN on 2×2, added to r²SCAN's. Taking that on 2×2 with another shift instead moves the energies and shifts that are given by up to 0.02 eV. For 4 of HSE06's sites our DFT code warned that a state with a gap or unpaired electrons might lie lower, which wasn't pursued. Band edges are the bulk crystal's in the same functional, placed in the cell by the potential at its atoms. For the lower density, only each region's lowest site, and any undistorted rival of a distorted one, were relaxed again by r²SCAN in a wider cell, with spin where they had it and values on 3×3. The meshes leave a change of under about 0.03 eV between the densities unresolved. A site has spin only where a moment is given. Nothing has spin–orbit coupling.", "check_against_measurements": "Too few measurements were found to check this method on compounds: r²SCAN missed 5 measured shifts of the barrier, all but one by hydrogen at an unknown density, by 0.06 eV (root mean square), against 0.14 eV for guessing no change. At contacts on Si and Ge the same method failed its checks of both segregation energies and shifts. No measurement tested a segregation or partition energy at a contact on a compound, which site is lowest, the barriers themselves, or any value in HSE06 or at the lower density.", "numerical_checks": "In 24 cases at contacts, r²SCAN single points in VASP came within 0.08 eV of our DFT code's for one segregation energy each and any shift, and a finer k-mesh moved those by up to 0.04 eV. A longer search found no lower site for that energy but for a form of Se in Si that only a dense sheet can take. A slab thinner by a fifth moved four dopants' energies at one contact by up to 0.07 eV from the semiconductor's interior and 0.13 eV from the metal's.", "limits": "This is one ordered interface at 0 K, with one dopant atom in each cell. It has no steps, dislocations, vacancies, clusters or second phases, which can dominate a real sample, and nothing tests whether so much of the dopant would dissolve.", "interface": "Calculated figures here are r²SCAN's, unless another method is named. Pt (fcc, space group Fm-3m, with a = 3.94 Å before straining) is laid with its (001) face on GaN(0001), and its [1 1 0] direction along the semiconductor's [−2 1 1 0]. The semiconductor has r²SCAN's own lattice, and the contact is strained to fit it, by +1.7% along that direction and −1.1% across it, with a shear strain of 3.1%. This orientation was picked because it fits a small cell, and needn't be the one in which a real film grows. The GaN ends in a plane of 8 Ga. The next plane has 9 Pt, and the one over it 9 Pt. The bonds from the semiconductor to the contact, up to 1.2 times the sum of the covalent radii, are 12 Ga–Pt of 2.46 to 3.04 Å. The slab has 24 Å of the semiconductor under 14 Å of the contact. The contact's far face is held on the strained crystal's sites, and is bare. The clean slab is calculated without spin, though r²SCAN would give the contact moments of up to 0.3 μB an atom, which the real metal lacks. Hydrogen closes 6 of the 8 bonds of the semiconductor's far face, and lone pairs fill the rest. A thick or doped crystal would screen the semiconductor's polarisation, but this slab doesn't, so an electron's energy falls by 0.035 eV for each Å of depth. The learned potential PET-MAD searched over where the contact begins and how the two lie, with single atoms of Pt added or removed, and r²SCAN relaxed 4 of its lowest structures. The lowest of those was taken. Short anneals with that potential then found no lower arrangement of the same atoms. The search may have missed a lower structure, and kept only abrupt ones, so any mixing or further reaction of the two crystals is left out. The structure wasn't compared with a measured one.", "definitions": "The segregation energy is that of the cell with Mg on the lowest site found at the interface, less that with it on the lowest found in one side's interior, both in place of Ga. It is negative where the dopant prefers the interface, which reaches from about 4.0 Å under the boundary to 4.1 Å over it. The boundary is the height at which GaN, below, meets Pt. The energies in sites count from that lowest site at the interface. Every cell is neutral and has one dopant, so in an interior too the dopants form a sheet. Its carriers can pass to the other side, 1 to 2 nm away, so that reference isn't a bulk crystal's at a set Fermi level. The shift is the doped cell's barrier for electrons less the clean cell's, from the electrostatic potential at the deep atoms of each side, so that it includes any band bending in the first 1 to 2 nm. The barrier for holes changes by as much the other way. A barrier lies between the Fermi level and a band edge of bulk GaN, and is negative where the Fermi level is in that band. It wasn't tried in place of N or Pt or as an interstitial, where it may lie lower.", "warnings": ["HSE06 had a coarse k-mesh here, on which other contacts' shifts were up to about 0.1 eV off.", "Inside GaN the dopant trades some charge with Pt, which lowers that reference by an amount that depends on its depth and density.", "Some of these results are doubtful; see the notes after them."], "dopant_density_in_1e14_per_cm2": 1.42, "segregation_energy_eV": {"from the interior of GaN": {"r2SCAN": -0.71, "HSE06": -0.96}}, "electron_barrier_shift_eV": {"r2SCAN": 0.23, "HSE06": 0.26}, "lowest_site_at_the_interface": {"relaxed_in": "r2SCAN", "place": "the first atomic layer of GaN", "sort": "in place of Ga", "height_over_the_boundary_A": -1.2, "neighbours": "3 N at 2.03 to 2.05 Å and 2 Pt at 2.76 to 2.87 Å", "replaces_atom": 154}, "barriers_eV": {"r2SCAN": {"clean": {"for electrons": 1.58, "for holes": 0.77}, "doped": {"for electrons": 1.81, "for holes": 0.54}}, "HSE06": {"clean": {"for electrons": 2.04, "for holes": 1.16}, "doped": {"for electrons": 2.3, "for holes": 0.9}}}, "at_a_lower_density_in_r2SCAN": {"dopant_density_in_1e14_per_cm2": 0.71, "segregation_energy_eV": {"from the interior of GaN": -0.47}, "electron_barrier_shift_eV": 0.11, "neighbours_at_the_interface": "3 N at 2.05 to 2.06 Å and 2 Pt at 2.75 to 2.87 Å"}, "sites": [{"relaxed_in": "r2SCAN", "place": "the interior of GaN", "sort": "in place of Ga", "height_over_the_boundary_A": -14.2, "neighbours": "4 N at 2.03 to 2.05 Å", "replaces_atom": 71, "counts_as_the_interface": false, "energy_eV": {"r2SCAN": 0.71, "HSE06": 0.96}, "raises_the_upper_ends_levels_against_the_lowers_by_eV": {"r2SCAN": -1.35}}, {"relaxed_in": "r2SCAN", "place": "the fifth atomic layer of GaN", "sort": "in place of Ga", "height_over_the_boundary_A": -6.4, "neighbours": "4 N at 2.01 to 2.07 Å", "replaces_atom": 121, "counts_as_the_interface": false, "energy_eV": {"r2SCAN": 0.46}, "raises_the_upper_ends_levels_against_the_lowers_by_eV": {"r2SCAN": -1.0}}, {"relaxed_in": "r2SCAN", "place": "the third atomic layer of GaN", "sort": "in place of Ga", "height_over_the_boundary_A": -3.8, "neighbours": "4 N at 2.01 to 2.13 Å", "replaces_atom": 125, "counts_as_the_interface": true, "energy_eV": {"r2SCAN": 0.21, "HSE06": 0.28}, "electron_barrier_shift_eV": {"r2SCAN": 0.59, "HSE06": 0.67}}, {"relaxed_in": "r2SCAN", "place": "the first atomic layer of GaN", "sort": "in place of Ga", "height_over_the_boundary_A": -1.2, "neighbours": "3 N at 2.02 to 2.03 Å and 1 Pt at 2.63 Å", "replaces_atom": 130, "counts_as_the_interface": true, "energy_eV": {"r2SCAN": 0.13}, "electron_barrier_shift_eV": {"r2SCAN": 0.22}}, {"relaxed_in": "r2SCAN", "place": "the first atomic layer of GaN", "sort": "in place of Ga", "height_over_the_boundary_A": -1.2, "neighbours": "3 N at 2.03 to 2.04 Å and 2 Pt at 2.67 to 3.08 Å", "replaces_atom": 124, "counts_as_the_interface": true, "energy_eV": {"r2SCAN": 0.06}, "electron_barrier_shift_eV": {"r2SCAN": 0.23}}, {"relaxed_in": "r2SCAN", "place": "the first atomic layer of GaN", "sort": "in place of Ga", "height_over_the_boundary_A": -1.2, "neighbours": "3 N at 2.03 to 2.04 Å and 2 Pt at 2.71 to 2.97 Å", "replaces_atom": 160, "counts_as_the_interface": true, "energy_eV": {"r2SCAN": 0.02, "HSE06": 0.03}, "electron_barrier_shift_eV": {"r2SCAN": 0.23, "HSE06": 0.25}}, {"relaxed_in": "r2SCAN", "place": "the first atomic layer of GaN", "sort": "in place of Ga", "height_over_the_boundary_A": -1.2, "neighbours": "3 N at 2.03 to 2.05 Å and 2 Pt at 2.76 to 2.87 Å", "replaces_atom": 154, "counts_as_the_interface": true, "energy_eV": {"r2SCAN": 0.0, "HSE06": 0.0}, "electron_barrier_shift_eV": {"r2SCAN": 0.23, "HSE06": 0.26}}], "change_in_an_electrons_potential_energy": {"about": "In r²SCAN, with the dopant on that lowest site: the median over the other atoms in slices of 4 Å, against the deep atoms of GaN.", "height_over_the_boundary_A": [-25, -22, -18, -14, -10, -6, -2, 2, 6, 10, 14], "eV": [0.0, 0.0, 0.0, 0.0, 0.0, 0.0, -0.03, -0.22, -0.23, -0.23, -0.23]}, "structures": {"about": "Cartesian positions in Å, both relaxed in r²SCAN. The doped one has the lowest site at the interface, and began from PET-MAD's relaxed structure. Atoms count from 1.", "cell": [[-6.3657, 0.0, 0.0], [3.1829, -11.0258, 0.0], [0.0, 0.0, 54.1248]], "boundary_z": 32.68, "held_atoms": [1, 2, 9, 10, 17, 18, 25, 26, 33, 34, 41, 42, 49, 50, 57, 58, 65, 66, 67, 68, 69, 70, 197, 198, 202, 203, 207, 208, 212, 213, 217, 218, 222, 223, 227, 228, 232, 233, 237, 238], "clean": ["Ga -1.649 -8.306 8.101", "N -3.176 -9.184 7.463", "Ga -1.585 -8.269 13.302", "N -1.578 -8.264 10.058", "Ga -3.175 -9.188 10.697", "N -3.175 -9.186 12.650", "N -1.583 -8.268 15.248", "Ga -3.174 -9.186 15.897", "Ga -3.176 -5.510 8.145", "N 1.597 -6.432 7.519", "Ga -3.175 -5.511 13.305", "N -3.175 -5.512 10.062", "Ga 1.591 -6.435 10.714", "N 1.600 -6.430 12.658", "N -3.174 -5.511 15.250", "Ga 1.600 -6.430 15.896", "Ga -4.839 -2.793 8.101", "N 0.007 -3.677 7.460", "Ga -4.768 -2.756 13.302", "N -4.759 -2.751 10.058", "Ga 0.008 -3.673 10.696", "N 0.008 -3.673 12.649", "N -4.766 -2.755 15.248", "Ga 0.009 -3.673 15.897", "Ga 1.663 -8.306 8.101", "N 0.007 -9.188 7.520", "Ga 1.601 -8.269 13.302", "N 1.593 -8.264 10.058", "Ga 0.008 -9.176 10.714", "N 0.008 -9.187 12.657", "N 1.600 -8.268 15.248", "Ga 0.009 -9.186 15.896", "Ga 0.007 -5.437 8.101", "N -1.583 -6.432 7.519", "Ga 0.008 -5.509 13.302", "N 0.008 -5.519 10.058", "Ga -1.575 -6.435 10.714", "N -1.584 -6.430 12.658", "N 0.009 -5.511 15.248", "Ga -1.582 -6.430 15.896", "Ga -1.513 -2.793 8.100", "N -3.176 -3.670 7.521", "Ga -1.582 -2.756 13.302", "N -1.592 -2.751 10.058", "Ga -3.175 -3.664 10.714", "N -3.175 -3.675 12.658", "N -1.582 -2.755 15.248", "Ga -3.174 -3.673 15.896", "Ga -3.176 -0.007 8.143", "N -4.768 -0.919 7.519", "Ga 0.008 -11.024 13.306", "N 0.008 -11.022 10.061", "Ga -4.771 -0.923 10.715", "N -4.765 -0.917 12.658", "N 0.009 -11.024 15.250", "Ga -4.766 -0.917 15.896", "Ga -3.176 -10.942 8.103", "N -1.583 -0.919 7.519", "Ga -3.175 -11.022 13.302", "N -6.358 -0.009 10.060", "Ga -1.580 -0.923 10.715", "N -1.584 -0.917 12.658", "N -3.174 -11.023 15.248", "Ga -1.582 -0.917 15.896", "H 1.614 -6.422 6.500", "H 0.007 -9.207 6.501", "H -1.600 -6.422 6.501", "H -3.176 -3.690 6.503", "H -4.783 -0.908 6.500", "H -1.569 -0.908 6.500", "Ga -1.582 -8.267 18.490", "N -3.174 -9.186 17.842", "Ga -1.581 -8.267 23.675", "N -1.582 -8.267 20.436", "Ga -3.173 -9.186 21.083", "N -3.173 -9.186 23.029", "Ga -3.174 -5.511 18.489", "N 1.601 -6.430 17.842", "Ga -3.173 -5.510 23.675", "N -3.173 -5.510 20.435", "Ga 1.601 -6.429 21.083", "N 1.601 -6.429 23.029", "Ga -4.765 -2.754 18.490", "N 0.009 -3.673 17.842", "Ga -4.764 -2.754 23.676", "N -4.765 -2.754 20.436", "Ga 0.010 -3.673 21.083", "N 0.010 -3.673 23.029", "Ga 1.601 -8.267 18.490", "N 0.009 -9.186 17.842", "Ga 1.601 -8.267 23.677", "N 1.601 -8.267 20.436", "Ga 0.010 -9.186 21.083", "N 0.010 -9.186 23.029", "Ga 0.009 -5.511 18.490", "N -1.582 -6.430 17.842", "Ga 0.010 -5.510 23.677", "N 0.010 -5.510 20.435", "Ga -1.582 -6.429 21.083", "N -1.581 -6.429 23.029", "Ga -1.582 -2.754 18.490", "N -3.174 -3.673 17.842", "Ga -1.581 -2.754 23.677", "N -1.582 -2.754 20.436", "Ga -3.173 -3.673 21.083", "N -3.173 -3.672 23.029", "Ga 0.009 -11.024 18.489", "N -4.765 -0.917 17.842", "Ga 0.010 -11.023 23.676", "N 0.010 -11.023 20.435", "Ga -4.765 -0.916 21.083", "N -4.764 -0.916 23.029", "Ga -3.174 -11.024 18.490", "N -1.582 -0.917 17.842", "Ga -3.173 -11.023 23.677", "N -3.173 -11.023 20.436", "Ga -1.582 -0.916 21.083", "N -1.581 -0.916 23.029", "Ga -1.578 -8.263 28.872", "N -1.581 -8.267 25.621", "Ga -3.171 -9.185 26.271", "N -3.170 -9.183 28.218", "N -1.579 -8.266 30.824", "Ga -3.178 -9.185 31.473", "Ga -3.167 -5.508 28.869", "N -3.173 -5.510 25.620", "Ga 1.603 -6.428 26.270", "N 1.604 -6.426 28.217", "N -3.170 -5.511 30.820", "Ga 1.592 -6.430 31.453", "Ga -4.758 -2.753 28.869", "N -4.764 -2.753 25.622", "Ga 0.011 -3.672 26.271", "N 0.013 -3.671 28.217", "N -4.758 -2.753 30.820", "Ga 0.006 -3.675 31.456", "Ga 1.599 -8.267 28.858", "N 1.602 -8.267 25.624", "Ga 0.009 -9.186 26.270", "N 0.007 -9.187 28.215", "N 1.591 -8.265 30.801", "Ga 0.012 -9.177 31.518", "Ga 0.006 -5.512 28.859", "N 0.010 -5.510 25.623", "Ga -1.582 -6.430 26.268", "N -1.583 -6.431 28.213", "N 0.000 -5.513 30.800", "Ga -1.574 -6.417 31.553", "Ga -1.584 -2.756 28.863", "N -1.581 -2.754 25.623", "Ga -3.173 -3.673 26.269", "N -3.172 -3.674 28.214", "N -1.585 -2.761 30.807", "Ga -3.156 -3.676 31.552", "Ga 0.010 -11.022 28.869", "N 0.010 -11.023 25.622", "Ga -4.763 -0.917 26.271", "N -4.762 -0.917 28.217", "N -3.171 -0.002 30.818", "Ga -4.757 -0.920 31.513", "Ga -3.171 -11.023 28.862", "N -3.172 -11.023 25.624", "Ga -1.581 -0.916 26.271", "N -1.581 -0.916 28.217", "N -3.174 -11.019 30.809", "Ga -1.581 -0.917 31.478", "Pt -5.027 -0.096 33.865", "Pt -3.083 -0.698 35.826", "Pt -1.148 -1.300 37.790", "Pt 0.633 -9.864 33.857", "Pt 2.572 -10.491 35.839", "Pt -5.024 -0.087 37.796", "Pt -3.259 -8.671 33.889", "Pt -1.310 -9.264 35.825", "Pt 0.619 -9.868 37.797", "Pt -3.611 -2.535 33.824", "Pt -1.676 -3.153 35.820", "Pt 0.269 -3.755 37.783", "Pt -5.552 -1.917 35.837", "Pt -3.612 -2.536 37.802", "Pt -2.194 -4.971 33.781", "Pt -0.267 -5.597 35.822", "Pt 1.691 -6.206 37.783", "Pt 0.285 -3.756 33.900", "Pt -4.130 -4.365 35.827", "Pt -2.202 -4.977 37.805", "Pt -0.780 -7.414 33.814", "Pt 1.151 -8.040 35.834", "Pt -3.257 -8.658 37.789", "Pt 1.698 -6.214 33.901", "Pt -2.718 -6.809 35.821", "Pt -0.793 -7.417 37.802", "Pt -1.132 -1.297 33.884", "Pt -5.579 -1.917 39.753", "Pt -3.666 -2.515 41.731", "Pt -1.760 -3.114 43.702", "Pt 0.139 -3.714 45.656", "Pt -4.325 -4.312 47.625", "Pt -3.101 -0.685 39.761", "Pt -1.191 -1.286 41.730", "Pt -5.650 -1.890 43.699", "Pt -3.751 -2.489 45.656", "Pt -1.849 -3.087 47.625", "Pt 2.557 -10.487 39.753", "Pt -5.079 -0.067 41.729", "Pt -3.175 -0.665 43.702", "Pt -1.275 -1.264 45.656", "Pt -5.739 -1.862 47.625", "Pt -4.165 -4.368 39.757", "Pt -2.252 -4.964 41.733", "Pt -0.346 -5.565 43.701", "Pt 1.554 -6.164 45.656", "Pt -2.910 -6.763 47.625", "Pt -1.687 -3.132 39.764", "Pt 0.224 -3.738 41.731", "Pt -4.236 -4.341 43.700", "Pt -2.336 -4.939 45.656", "Pt -0.435 -5.538 47.625", "Pt -2.748 -6.815 39.761", "Pt -0.837 -7.413 41.732", "Pt 1.069 -8.016 43.700", "Pt -3.397 -8.615 45.656", "Pt -1.496 -9.213 47.625", "Pt -0.271 -5.580 39.762", "Pt 1.640 -6.192 41.731", "Pt -2.821 -6.793 43.701", "Pt -0.922 -7.389 45.656", "Pt 0.980 -7.988 47.625", "Pt -1.333 -9.262 39.760", "Pt 0.578 -9.862 41.730", "Pt 2.484 -10.466 43.699", "Pt -5.166 -0.039 45.656", "Pt -3.264 -0.637 47.625", "Pt 1.143 -8.031 39.757", "Pt -3.310 -8.644 41.729", "Pt -1.406 -9.242 43.702", "Pt 0.493 -9.840 45.656", "Pt 2.395 -10.438 47.625"], "doped": ["Ga -1.649 -8.306 8.071", "N -3.176 -9.184 7.433", "Ga -1.586 -8.265 13.271", "N -1.578 -8.262 10.028", "Ga -3.176 -9.185 10.666", "N -3.176 -9.183 12.619", "N -1.584 -8.262 15.217", "Ga -3.175 -9.180 15.865", "Ga -3.176 -5.510 8.115", "N 1.597 -6.432 7.489", "Ga -3.176 -5.507 13.274", "N -3.176 -5.510 10.032", "Ga 1.590 -6.433 10.684", "N 1.599 -6.426 12.626", "N -3.175 -5.505 15.219", "Ga 1.599 -6.424 15.865", "Ga -4.839 -2.793 8.070", "N 0.007 -3.677 7.430", "Ga -4.769 -2.752 13.271", "N -4.759 -2.749 10.027", "Ga 0.007 -3.671 10.665", "N 0.007 -3.669 12.618", "N -4.767 -2.749 15.217", "Ga 0.007 -3.667 15.865", "Ga 1.663 -8.306 8.071", "N 0.007 -9.188 7.490", "Ga 1.600 -8.265 13.271", "N 1.593 -8.262 10.028", "Ga 0.007 -9.174 10.683", "N 0.007 -9.184 12.626", "N 1.599 -8.262 15.217", "Ga 0.007 -9.180 15.865", "Ga 0.007 -5.437 8.070", "N -1.583 -6.432 7.489", "Ga 0.007 -5.505 13.271", "N 0.007 -5.517 10.027", "Ga -1.576 -6.433 10.684", "N -1.585 -6.426 12.626", "N 0.007 -5.505 15.217", "Ga -1.584 -6.424 15.865", "Ga -1.513 -2.793 8.070", "N -3.176 -3.670 7.491", "Ga -1.583 -2.752 13.271", "N -1.593 -2.749 10.027", "Ga -3.176 -3.662 10.684", "N -3.176 -3.671 12.626", "N -1.584 -2.749 15.217", "Ga -3.175 -3.667 15.865", "Ga -3.176 -0.007 8.113", "N -4.768 -0.919 7.488", "Ga 0.007 -11.020 13.275", "N 0.007 -11.020 10.030", "Ga -4.771 -0.920 10.684", "N -4.766 -0.913 12.626", "N 0.007 -11.018 15.219", "Ga -4.767 -0.911 15.865", "Ga -3.176 -10.942 8.073", "N -1.583 -0.919 7.488", "Ga -3.176 -11.018 13.271", "N -6.359 -0.008 10.029", "Ga -1.580 -0.920 10.684", "N -1.585 -0.913 12.626", "N -3.175 -11.018 15.217", "Ga -1.584 -0.911 15.865", "H 1.614 -6.422 6.470", "H 0.007 -9.206 6.471", "H -1.600 -6.422 6.470", "H -3.176 -3.690 6.473", "H -4.783 -0.908 6.470", "H -1.569 -0.908 6.470", "Ga -1.584 -8.259 18.458", "N -3.175 -9.178 17.811", "Ga -1.583 -8.256 23.643", "N -1.584 -8.258 20.404", "Ga -3.175 -9.176 21.051", "N -3.175 -9.175 22.997", "Ga -3.175 -5.503 18.458", "N 1.599 -6.422 17.811", "Ga -3.174 -5.498 23.647", "N -3.175 -5.501 20.403", "Ga 1.600 -6.420 21.052", "N 1.601 -6.418 22.998", "Ga -4.766 -2.747 18.459", "N 0.008 -3.666 17.811", "Ga -4.765 -2.744 23.648", "N -4.766 -2.745 20.404", "Ga 0.008 -3.663 21.053", "N 0.009 -3.661 22.999", "Ga 1.599 -8.259 18.458", "N 0.008 -9.178 17.811", "Ga 1.600 -8.255 23.645", "N 1.599 -8.257 20.404", "Ga 0.008 -9.176 21.051", "N 0.009 -9.175 22.997", "Ga 0.008 -5.503 18.459", "N -1.583 -6.422 17.811", "Ga 0.009 -5.499 23.645", "N 0.008 -5.501 20.404", "Ga -1.584 -6.419 21.052", "N -1.583 -6.418 22.998", "Ga -1.584 -2.747 18.459", "N -3.175 -3.665 17.811", "Ga -1.584 -2.744 23.649", "N -1.584 -2.745 20.404", "Ga -3.175 -3.663 21.052", "N -3.174 -3.662 22.998", "Ga 0.008 -11.016 18.458", "N -4.767 -0.909 17.811", "Ga 0.008 -11.013 23.644", "N 0.008 -11.014 20.404", "Ga -4.767 -0.907 21.052", "N -4.766 -0.906 22.998", "Ga -3.175 -11.016 18.458", "N -1.583 -0.909 17.810", "Ga -3.174 -11.013 23.646", "N -3.175 -11.014 20.404", "Ga -1.583 -0.908 21.052", "N -1.583 -0.907 22.999", "Ga -1.578 -8.252 28.836", "N -1.582 -8.255 25.589", "Ga -3.173 -9.172 26.238", "N -3.173 -9.167 28.188", "N -1.567 -8.275 30.796", "Ga -3.183 -9.156 31.429", "Ga -3.166 -5.510 28.854", "N -3.173 -5.497 25.593", "Ga 1.601 -6.415 26.240", "N 1.599 -6.417 28.186", "N -3.163 -5.602 30.782", "Ga 1.597 -6.427 31.402", "Ga -4.768 -2.736 28.858", "N -4.763 -2.742 25.594", "Ga 0.010 -3.660 26.242", "N 0.011 -3.661 28.183", "N -4.813 -2.693 30.789", "Ga 0.000 -3.636 31.388", "Ga 1.594 -8.255 28.824", "N 1.600 -8.255 25.592", "Ga 0.008 -9.175 26.236", "N 0.006 -9.177 28.184", "N 1.573 -8.266 30.777", "Ga 0.010 -9.187 31.474", "Ga 0.006 -5.497 28.824", "N 0.010 -5.498 25.590", "Ga -1.582 -6.417 26.236", "N -1.578 -6.422 28.180", "N 0.002 -5.499 30.781", "Ga -1.575 -6.422 31.488", "Ga -1.580 -2.739 28.847", "N -1.584 -2.743 25.595", "Ga -3.175 -3.662 26.255", "N -3.176 -3.665 28.203", "N -1.548 -2.713 30.767", "Mg -3.176 -3.685 31.493", "Ga 0.007 -11.013 28.832", "N 0.008 -11.012 25.590", "Ga -4.765 -0.905 26.239", "N -4.767 -0.900 28.185", "N -3.176 0.004 30.791", "Ga -4.782 -0.902 31.443", "Ga -3.176 -11.008 28.827", "N -3.174 -11.010 25.592", "Ga -1.584 -0.905 26.238", "N -1.584 -0.899 28.182", "N -3.186 -10.972 30.782", "Ga -1.576 -0.917 31.413", "Pt -5.053 -0.100 33.830", "Pt -3.115 -0.654 35.839", "Pt -1.169 -1.282 37.784", "Pt 0.602 -9.851 33.840", "Pt 2.550 -10.476 35.815", "Pt -5.051 -0.063 37.801", "Pt -3.281 -8.664 33.864", "Pt -1.338 -9.251 35.802", "Pt 0.598 -9.853 37.787", "Pt -3.643 -2.511 33.943", "Pt -1.691 -3.142 35.831", "Pt 0.246 -3.749 37.781", "Pt -5.598 -1.890 35.840", "Pt -3.636 -2.520 37.795", "Pt -2.207 -4.973 33.862", "Pt -0.276 -5.603 35.821", "Pt 1.670 -6.207 37.776", "Pt 0.258 -3.743 33.882", "Pt -4.162 -4.364 35.838", "Pt -2.222 -4.978 37.800", "Pt -0.806 -7.394 33.782", "Pt 1.125 -8.033 35.809", "Pt -3.279 -8.651 37.779", "Pt 1.677 -6.197 33.881", "Pt -2.737 -6.822 35.820", "Pt -0.811 -7.419 37.803", "Pt -1.168 -1.287 33.865", "Pt -5.594 -1.907 39.750", "Pt -3.674 -2.512 41.727", "Pt -1.763 -3.113 43.701", "Pt 0.139 -3.714 45.656", "Pt -4.325 -4.312 47.625", "Pt -3.113 -0.676 39.756", "Pt -1.198 -1.284 41.726", "Pt -5.655 -1.889 43.698", "Pt -3.751 -2.489 45.656", "Pt -1.849 -3.087 47.625", "Pt 2.543 -10.474 39.753", "Pt -5.087 -0.064 41.728", "Pt -3.178 -0.666 43.702", "Pt -1.275 -1.264 45.656", "Pt -5.739 -1.862 47.625", "Pt -4.181 -4.361 39.748", "Pt -2.263 -4.958 41.731", "Pt -0.348 -5.562 43.700", "Pt 1.554 -6.164 45.656", "Pt -2.910 -6.763 47.625", "Pt -1.703 -3.127 39.755", "Pt 0.215 -3.734 41.725", "Pt -4.240 -4.336 43.701", "Pt -2.336 -4.939 45.656", "Pt -0.435 -5.538 47.625", "Pt -2.769 -6.810 39.758", "Pt -0.847 -7.407 41.733", "Pt 1.065 -8.013 43.701", "Pt -3.397 -8.615 45.656", "Pt -1.496 -9.213 47.625", "Pt -0.288 -5.578 39.759", "Pt 1.629 -6.184 41.729", "Pt -2.825 -6.787 43.702", "Pt -0.922 -7.389 45.656", "Pt 0.980 -7.988 47.625", "Pt -1.349 -9.253 39.767", "Pt 0.570 -9.861 41.733", "Pt 2.480 -10.466 43.699", "Pt -5.166 -0.039 45.656", "Pt -3.264 -0.637 47.625", "Pt 1.127 -8.031 39.757", "Pt -3.321 -8.636 41.733", "Pt -1.410 -9.240 43.701", "Pt 0.493 -9.840 45.656", "Pt 2.395 -10.438 47.625"]}, "notes_on_the_results": {"warnings": ["The clean cell has a built-in field, so its band edges are followed to the boundary, and in r²SCAN its barriers change by 0.03 eV for each Å by which that is placed differently.", "In r²SCAN a site about halfway to the interior of GaN differs from the like site there by −0.24 eV, so that reference depends on its depth or its neighbours.", "In r²SCAN the segregation energy from GaN changes by +0.24 eV at the lower density, so the main value isn't a lone dopant's."]}, "run_times": ["r²SCAN relaxation in our DFT code, 23 runs (238 atoms): 792 to 1,797 s each on 16 vCPUs (AMD EPYC).", "search of the dopant's sites with the learned potential PET-MAD (238 atoms): 637 s on 16 vCPUs (AMD EPYC).", "r²SCAN single point in our DFT code, 11 runs (238 atoms): 550 to 3,566 s each on 32 vCPUs (AMD EPYC).", "HSE06 single point in our DFT code, 8 runs (238 atoms): 461 to 661 s each on 32 vCPUs (AMD EPYC).", "r²SCAN single point in our DFT code, 10 runs (238 atoms): 176 to 330 s each on 16 vCPUs (AMD EPYC).", "run in our DFT code that needed a larger machine, 3 runs (238 to 476 atoms): 602 to 2,309 s each on 32 vCPUs (AMD EPYC).", "run in our DFT code that needed a larger machine, 3 runs (238 to 476 atoms): 438 to 2,483 s each on 60 vCPUs (Intel Xeon).", "HSE06 single point in our DFT code, 2 runs (238 atoms): 480 to 549 s each on 60 vCPUs (AMD EPYC, Intel Xeon).", "r²SCAN relaxation in our DFT code, 2 runs (476 atoms): 587 to 1,617 s each on 32 vCPUs (AMD EPYC).", "r²SCAN single point in our DFT code, 3 runs (476 atoms): 1,296 to 1,810 s each on 60 vCPUs (AMD EPYC, Intel Xeon).", "r²SCAN relaxation in our DFT code (476 atoms): 1,715 s on 60 vCPUs (Intel Xeon).", "r²SCAN band edges of a bulk crystal in our DFT code, 2 runs (4 atoms): 7 to 9 s each on 16 vCPUs (AMD EPYC).", "HSE06 band edges of a bulk crystal in our DFT code (4 atoms): 11 s on 16 vCPUs (AMD EPYC)."]}